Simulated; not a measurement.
{"formula": "Sr4Nb2O9", "space_group": "P6_3/m", "property": "phonon spectrum", "method": {"name": "harmonic phonons by finite displacements in r²SCAN", "program": "Our DFT code for the forces and phonopy 4.13 for the interpolation, with our own scripts for the force constants and sums", "known_error": "In our tests of r²SCAN, 11 of 136 crystals with a measured structure had an imaginary mode, and in 7 crystals whose lowest mode was at 20i to 73i cm⁻¹, VASP's lay within 9 cm⁻¹ of it."}, "notes": ["The LO–TO splitting is from Born charges and ε∞ found by perturbation theory in our DFT code with r²SCAN.", "The zone's boundary is listed only where a wave doubles the cell.", "A negative frequency is an imaginary one.", "The remaining notes are on the crystal's structure and ground state.", "In a wide-gap oxide of Ti, V, Nb, Ta, Mo or W, the gap in r²SCAN is typically 0 to 15% below the measured edge of absorption, by our tests."], "caution": "Some of these results are doubtful; see the notes after them.", "structure": {"cell": {"a": 5.883, "c": 15.692}, "sites": [["Sr", "2a", 0, 0, 0.25], ["Sr", "2b", 0, 0, 0], ["Sr", "4f", "1/3", "2/3", 0.1389], ["Nb", "4f", "1/3", "2/3", 0.6542], ["O", "6h", 0.448, 0.0374, 0.25], ["O", "12i", 0.0826, 0.3501, 0.6032]], "relaxed_in": "r²SCAN", "starting_structure": "a calculated one from the Materials Project"}, "values": {"has_imaginary_modes": true, "most_imaginary_frequency_cm-1": -29, "most_imaginary_at": "K", "highest_frequency_cm-1": 803, "optical_frequencies_at_gamma_cm-1": [49, 52, 52, 53, 53, 61, 61, 64, 69, 101, 104, 104, 109, 109, 118, 118, 121, 132, 138, 138, 138, 160, 162, 162, 169, 169, 174, 174, 175, 175, 185, 196, 196, 203, 203, 212, 213, 213, 214, 214, 215, 255, 263, 275, 279, 318, 318, 319, 319, 323, 328, 334, 334, 336, 344, 344, 365, 365, 370, 370, 376, 377, 382, 444, 444, 445, 445, 454, 454, 455, 455, 522, 530, 530, 606, 641, 641, 644, 644, 648, 648, 652, 652, 753, 794, 799, 803], "frequencies_at_zone_boundary_cm-1": {"M": [14, 23, 31, 45, 58, 66, 74, 82, 83, 87, 90, 94, 94, 98, 109, 112, 113, 117, 117, 122, 124, 127, 142, 147, 148, 153, 155, 157, 160, 165, 167, 170, 179, 182, 195, 196, 201, 204, 207, 215, 216, 223, 228, 229, 243, 257, 259, 260, 301, 304, 330, 333, 333, 333, 337, 340, 356, 356, 360, 360, 368, 372, 375, 377, 420, 420, 450, 451, 452, 452, 455, 456, 477, 482, 494, 495, 497, 500, 653, 654, 659, 660, 677, 700, 739, 751, 767, 769, 787, 793], "L": [21, 21, 40, 40, 66, 66, 70, 70, 86, 86, 91, 91, 95, 95, 111, 111, 117, 117, 123, 123, 127, 127, 144, 144, 149, 149, 154, 154, 163, 163, 170, 170, 176, 176, 197, 197, 207, 207, 210, 210, 217, 217, 229, 229, 253, 253, 258, 258, 302, 302, 332, 332, 333, 333, 341, 341, 352, 352, 361, 361, 370, 370, 376, 376, 420, 420, 451, 451, 452, 452, 455, 455, 479, 479, 495, 495, 498, 498, 654, 654, 659, 659, 687, 687, 748, 748, 767, 767, 790, 790], "A": [30, 30, 30, 30, 47, 47, 61, 61, 61, 61, 69, 69, 106, 106, 106, 106, 108, 108, 127, 127, 127, 127, 136, 136, 167, 167, 167, 167, 174, 174, 174, 174, 186, 186, 200, 200, 200, 200, 214, 214, 214, 214, 215, 215, 267, 267, 272, 272, 318, 318, 318, 318, 326, 326, 338, 338, 338, 338, 368, 368, 368, 368, 376, 376, 386, 386, 444, 444, 444, 444, 455, 455, 455, 455, 530, 530, 606, 606, 642, 642, 642, 642, 651, 651, 651, 651, 791, 791, 802, 802]}, "dispersion_cm-1": {"(ζ, 0, 0)": {"ζ = 0": [0, 0, 0, 49, 52, 52, 53, 53, 61, 61, 64, 69, 101, 104, 109, 109, 118, 118, 119, 121, 132, 138, 138, 145, 160, 162, 162, 169, 169, 174, 174, 175, 177, 185, 196, 196, 203, 203, 212, 213, 214, 214, 215, 252, 255, 263, 275, 279, 318, 318, 319, 323, 328, 334, 334, 336, 340, 344, 344, 365, 370, 370, 376, 377, 382, 415, 444, 445, 445, 449, 454, 454, 455, 455, 522, 530, 530, 606, 641, 641, 644, 648, 648, 652, 652, 753, 774, 794, 799, 803], "ζ = 1/4*": [32, 41, 44, 48, 49, 60, 61, 66, 75, 87, 89, 90, 99, 102, 104, 106, 112, 115, 121, 127, 131, 136, 140, 143, 145, 152, 153, 160, 162, 164, 167, 169, 175, 175, 195, 201, 203, 203, 211, 217, 218, 222, 231, 241, 249, 262, 264, 267, 311, 314, 324, 326, 332, 333, 337, 342, 346, 349, 352, 359, 368, 368, 370, 376, 422, 427, 440, 441, 452, 453, 455, 459, 461, 466, 503, 517, 518, 521, 646, 651, 652, 655, 666, 681, 713, 752, 771, 782, 791, 799], "ζ = 1/2": [14, 23, 31, 45, 58, 66, 74, 82, 83, 87, 90, 94, 94, 98, 109, 112, 113, 117, 117, 122, 124, 127, 142, 147, 148, 153, 155, 157, 160, 165, 167, 170, 179, 182, 195, 196, 201, 204, 207, 215, 216, 223, 228, 229, 243, 257, 259, 260, 301, 304, 330, 333, 333, 333, 337, 340, 356, 356, 360, 360, 368, 372, 375, 377, 420, 420, 450, 451, 452, 452, 455, 456, 477, 482, 494, 495, 497, 500, 653, 654, 659, 660, 677, 700, 739, 751, 767, 769, 787, 793]}, "(ζ, ζ, 0)": {"ζ = 0": [0, 0, 0, 49, 52, 52, 53, 53, 61, 61, 64, 69, 101, 104, 109, 109, 118, 118, 119, 121, 132, 138, 138, 145, 160, 162, 162, 169, 169, 174, 174, 175, 177, 185, 196, 196, 203, 203, 212, 213, 214, 214, 215, 252, 255, 263, 275, 279, 318, 318, 319, 323, 328, 334, 334, 336, 340, 344, 344, 365, 370, 370, 376, 377, 382, 415, 444, 445, 445, 449, 454, 454, 455, 455, 522, 530, 530, 606, 641, 641, 644, 648, 648, 652, 652, 753, 774, 794, 799, 803], "ζ = 1/3": [-29, -16, 48, 48, 70, 70, 77, 79, 83, 83, 88, 90, 92, 92, 107, 107, 112, 112, 123, 130, 130, 132, 132, 136, 144, 144, 156, 156, 173, 178, 178, 178, 182, 187, 189, 189, 202, 202, 211, 213, 213, 216, 226, 238, 248, 248, 264, 264, 305, 305, 334, 335, 335, 341, 342, 342, 349, 349, 356, 356, 371, 371, 382, 384, 403, 403, 453, 456, 457, 457, 457, 458, 481, 481, 485, 485, 490, 490, 665, 665, 670, 680, 680, 684, 750, 752, 752, 765, 787, 787], "ζ = 1/2": [14, 23, 31, 45, 58, 66, 74, 82, 83, 87, 90, 94, 94, 98, 109, 112, 113, 117, 117, 122, 124, 127, 142, 147, 148, 153, 155, 157, 160, 165, 167, 170, 179, 182, 195, 196, 201, 204, 207, 215, 216, 223, 228, 229, 243, 257, 259, 260, 301, 304, 330, 333, 333, 333, 337, 340, 356, 356, 360, 360, 368, 372, 375, 377, 420, 420, 450, 451, 452, 452, 455, 456, 477, 482, 494, 495, 497, 500, 653, 654, 659, 660, 677, 700, 739, 751, 767, 769, 787, 793]}, "(0, 0, ζ)": {"ζ = 0": [0, 0, 0, 52, 52, 53, 53, 61, 61, 64, 69, 69, 104, 104, 106, 109, 109, 118, 118, 121, 132, 138, 138, 138, 160, 162, 162, 169, 169, 174, 174, 175, 175, 196, 196, 203, 203, 209, 212, 213, 213, 214, 214, 215, 260, 263, 275, 279, 318, 318, 319, 319, 323, 328, 334, 334, 344, 344, 365, 365, 370, 370, 376, 377, 382, 389, 444, 444, 445, 445, 454, 454, 455, 455, 530, 530, 606, 606, 641, 641, 644, 644, 648, 648, 652, 652, 789, 794, 799, 803], "ζ = 1/4*": [15, 15, 25, 42, 42, 58, 58, 60, 61, 61, 69, 69, 105, 105, 106, 108, 108, 115, 121, 121, 133, 135, 135, 138, 164, 164, 169, 169, 169, 174, 174, 175, 175, 197, 197, 201, 202, 202, 213, 214, 214, 214, 214, 216, 262, 266, 273, 277, 318, 318, 319, 319, 324, 327, 335, 335, 342, 342, 366, 366, 370, 370, 376, 376, 384, 388, 444, 444, 445, 445, 454, 454, 455, 455, 530, 530, 606, 606, 641, 641, 644, 644, 649, 649, 652, 652, 790, 793, 800, 803], "ζ = 1/2": [30, 30, 30, 30, 47, 47, 61, 61, 61, 61, 69, 69, 106, 106, 106, 106, 108, 108, 127, 127, 127, 127, 136, 136, 167, 167, 167, 167, 174, 174, 174, 174, 186, 186, 200, 200, 200, 200, 214, 214, 214, 214, 215, 215, 267, 267, 272, 272, 318, 318, 318, 318, 326, 326, 338, 338, 338, 338, 368, 368, 368, 368, 376, 376, 386, 386, 444, 444, 444, 444, 455, 455, 455, 455, 530, 530, 606, 606, 642, 642, 642, 642, 651, 651, 651, 651, 791, 791, 802, 802]}}, "density_of_states": {"bin_width_cm-1": 50, "percent_of_modes": [4, 11, 14, 12, 9, 4, 10, 8, 4, 9, 2, 0, 1, 6, 2, 5, 0], "percent_imaginary": 0.6}, "mean_frequency_cm-1": null, "zero_point_energy_meV_per_atom": null, "vibrational_entropy_J_per_K_mol_atoms": null, "isochoric_heat_capacity_J_per_K_mol_atoms": null}, "ground_state": {"method": "r²SCAN", "program": "our DFT code", "energy_above_hull_meV_per_atom": 0, "magnetic_order": "none"}, "notes_on_the_results": {"notes": ["The force constants are from frozen waves at 4 distinct wavevectors, on a superlattice that is at least 11 Å across. One more wave was calculated, where the interpolation was imaginary.", "There are imaginary modes at 1 of the 5 wavevectors that were calculated. The lowest calculated mode is 29i cm⁻¹ at K. It has 73% of its kinetic energy on Sr and 20% on O. Sr moves furthest. So the crystal would distort at 0 K, unless zero-point motion prevents it. Heat can make such a structure stable, which harmonic phonons can't show.", "The optical frequencies at Γ are without the shift of the longitudinal modes, which takes none above the highest.", "The sums over the modes don't count as values, since they need every mode to be real. With every imaginary mode, which is 0.6% of all, taken as a real one of the same size, the sums over the zone give a mean frequency of 306 cm⁻¹, a zero-point energy of 57.0 meV per atom, and at 298 K an entropy of 24.8 and a heat capacity of 20.2 J/(K·mol of atoms). The lowest gap in the spectrum runs from 279 to 301 cm⁻¹.", "The dispersion's lines are in the reciprocal axes of the conventional cell, and run from Γ up to the wave that doubles the primitive cell. A point with * is interpolated, which is least sure for the lowest branches, and can make a real mode imaginary. At ζ = 0 the longitudinal modes have their shift for that direction. A mode with * that lies below the lowest calculated one may be the interpolation's own error. Here the interpolation may well make the lowest modes too soft.", "The remaining notes are on the crystal's structure and ground state.", "The crystal's relaxation began in space group P-1 with 30 atoms in the primitive cell, and ended within 0.03 Å of the higher symmetry of space group P6_3/m."]}, "run_times": {"this_property": ["Our DFT code, r²SCAN single point, 2 runs (30 atoms): 15 s (32 k-points) and 30 s (54 k-points) on 4 vCPUs (AMD EPYC).", "Our DFT code, r²SCAN single point, 93 runs: from 10 s (30 atoms, 32 k-points) to 70 s (90 atoms, 18 k-points) on 16 vCPUs, summing to 49 min.", "Our DFT code, r²SCAN DFPT permittivity and Born charges with their ground state (30 atoms, 24 k-points, further k-points of its own for the field's response): 42 s on 16 vCPUs (AMD EPYC).", "phonopy, phonon spectrum and thermal properties from given force constants (30 atoms): 9 s on 4 vCPUs (AMD EPYC).", "phonopy, phonon density of states from given force constants (30 atoms): 5 s on 4 vCPUs (AMD EPYC).", "phonopy, phonon dispersion from given force constants (30 atoms): 3 s on 4 vCPUs (AMD EPYC).", "Together these used 13 vCPU-hours."]}}